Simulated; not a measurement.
{"formula": "Li3FeHP2O8", "space_group": "P-1", "property": "Bader charges", "method": {"name": "r²SCAN+U (U = 2.5 eV on Fe), with Bader's analysis of the density", "program": "our DFT code", "known_error": "In our tests on over 100 crystals, our DFT code's and VASP's mean charges of an element differed by 0.01 e in the median, and by about 0.3 e at most, in perchlorates, where our DFT code's match a calculation with all the electrons."}, "notes": ["A Bader charge is not an oxidation state: in a salt it's usually smaller, and in an alloy it also counts how the atoms share the space.", "Our own script averages the atoms' charges, and gives any maximum of the density on a bond between two like atoms of a non-metal or metalloid to those atoms.", "The remaining notes are on the crystal's structure and ground state.", "In our tests on oxides, the gap in r²SCAN with a U missed measured ones by 0.5 eV on average, and was about as often too wide as too narrow.", "r²SCAN+U can choose the wrong magnetic order, or give one to a crystal that really has none."], "values": {"mean_charges_e": {"Li": 0.91, "Fe": 1.54, "H": 0.65, "P": 3.87, "O": -1.58}, "mean_basin_volumes_Å3": {"Li": 3.2, "Fe": 9.7, "H": 1.0, "P": 2.8, "O": 14.5}}, "structure": {"cell": {"a": 4.963, "b": 5.016, "c": 6.173, "alpha": 88.82, "beta": 89.61, "gamma": 67.66}, "sites": [["Li", "1a", 0, 0, 0], ["Li", "2i", 0.379, 0.2225, 0.7452], ["Fe", "1b", 0, 0, 0.5], ["H", "1c", 0, 0.5, 0], ["P", "2i", 0.3582, 0.3598, 0.2531], ["O", "2i", 0.216, 0.2953, 0.0433], ["O", "2i", 0.2391, 0.2484, 0.4492], ["O", "2i", 0.2742, 0.6876, 0.2608], ["O", "2i", 0.3123, 0.8094, 0.7637]], "relaxed_in": "r²SCAN+U (U = 2.5 eV on Fe)", "starting_structure": "a calculated one from the Materials Project"}, "ground_state": {"method": "r²SCAN+U", "program": "our DFT code", "energy_above_hull_meV_per_atom": 30, "magnetic_order": "antiferromagnetic"}, "run_times": {"this_property": ["Our DFT code, r²SCAN+U single point with Bader charges (30 atoms, 160 k-points, spin-polarised): 68 s on 16 vCPUs (Intel Xeon)."]}}